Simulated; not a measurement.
{"material": "amorphous Al₅₀Y₃₉Hf₁₁ oxide", "family": "amorphous high-κ oxides", "design": {"base": "Al", "second": "Hf", "second_percent": 11, "third": "Y", "third_percent": 39, "fourth": null, "fourth_percent": 0, "nitrogen": 0}, "nominal_atomic_percent": {"Al": 19.57, "Hf": 4.31, "O": 60.86, "Y": 15.26}, "method": "One cell of this glass, which learned potentials quenched from the melt and DFT then relaxed. One cell's values scatter about the glass's. Springs kept the hot anions from pairing. So fast a quench leaves more disorder than a real glass has, and the composition may really crystallise or unmix. VASP then calculated the cells in r²SCAN+rVV10 at one k-point, without spin. A cell counts as relaxed if no force is over 0.15 eV/Å. A learned potential proposes how the ions follow a strain or a field, and directions in which it slides are pinned. That can leave one cell's modulus a fifth too high. The moduli are Voigt's averages, an upper bound. Neighbours are counted within 1.32 times the cation's usual distance to its three nearest anions, and their means are over the cations. The mean bond length averages each kind of bond's median. The formation energy is from the elements' crystals and molecules, whose runs had their own cutoff and k-meshes, with no correction. The electrons' responses are plain r²SCAN's. The spectrum is of independent electrons on a finer mesh, with the empty bands raised by HSE06's shift. Tauc's line is fitted where α is 30,000 to 200,000 per cm, and no gap is given where it ends well below the cells' lowest transitions. The index is at 633 nm, from ε∞ in a finite field, with that spectrum's dispersion.", "check_against_measurements": {"summary": "Against measurements on dense films and bulk glasses of oxides and oxynitrides, this method's mean error, and its root-mean-square error in a change, were: density 1% low and 5% (45 cases); Young's modulus 18% low and 21% (29 cases); index 1% high and 3% (34 cases); dielectric constant κ 3% low and 37% (76 cases); Tauc gap 13% low and 23% (31 cases, and 1 with no value). Over amorphous materials of all sorts, they were 1% high and 2% for 50 bond lengths, and 1% high and 13% for 53 coordination numbers. No formation energy or thermal conductivity was compared.", "properties": {"density": {"bar": "met", "least_change_taken_as_resolved": "12%"}, "Young's modulus": {"bar": "missed, with an error in a change of 21% (23% among films), against a bar of 11% and 64% for predicting no change", "least_change_taken_as_resolved": "26%"}, "refractive index": {"bar": "missed, with an error in a change of 4.1% among films, against a bar of 3.5% and 19% for predicting no change", "least_change_taken_as_resolved": "7%"}, "dielectric constant κ": {"bar": "missed, with an error in a change of 37% (45% among films), against a bar of 15% and 90% for predicting no change", "least_change_taken_as_resolved": "57%"}, "Tauc gap": {"bar": "missed, with an error in a change of 23%, against a bar of 9% and 39% for predicting no change", "least_change_taken_as_resolved": "26%"}, "mean bond length": {"bar": "missed, with an error in a change of 2.7% among films, against a bar of 2% and 22% for predicting no change", "least_change_taken_as_resolved": "4%"}, "mean coordination number": {"bar": "missed, with an error in a change of 13% (15% among films), against a bar of 10% and 69% for predicting no change", "least_change_taken_as_resolved": "17%"}}}, "atoms_in_the_cell": {"Al": 19, "Hf": 4, "O": 59, "Y": 15}, "density_g_per_cm3": 4.812, "youngs_modulus_gpa": 122.054, "mean_coordination": 5.447, "mean_bond_length_angstrom": 2.079, "formation_energy_ev_per_atom": -3.547, "bulk_modulus_gpa": 107.722, "shear_modulus_gpa": 46.544, "failures": [], "structure_from_the_learned_potential": {"cubic_cell_side_angstrom": 10.653, "positions_angstrom": {"Al": [[7.109, 4.74, 9.636], [9.244, 5.016, 1.095], [10.168, 6.184, 6.281], [7.039, 8.52, 5.186], [7.351, 7.846, 9.888], [10.294, 8.66, 4.313], [4.179, 4.823, 10.034], [8.128, 7.449, 2.384], [3.067, 2.324, 4.865], [1.146, 0.233, 5.156], [7.768, 4.279, 5.009], [3.599, 7.535, 2.663], [3.353, 0.803, 7.374], [4.895, 6.343, 5.231], [2.084, 9.778, 9.811], [0.599, 6.875, 2.184], [5.117, 1.878, 2.687], [7.235, 6.109, 7.311], [4.245, 7.746, 10.429]], "Hf": [[4.519, 10.137, 4.925], [7.922, 2.286, 0.971], [10.341, 2.239, 3.178], [2.119, 5.265, 4.847]], "O": [[0.361, 7.219, 5.101], [10.245, 1.175, 4.988], [8.53, 5.574, 6.077], [8.225, 0.439, 7.287], [10.465, 6.253, 0.702], [7.737, 6.389, 9.048], [0.606, 9.668, 6.319], [10.459, 7.066, 7.76], [4.988, 0.843, 8.31], [6.471, 2.949, 2.233], [8.892, 0.99, 2.499], [4.261, 0.897, 1.474], [8.29, 9.221, 9.256], [7.016, 0.404, 0.723], [7.143, 2.791, 5.817], [7.428, 7.908, 6.869], [5.568, 5.788, 6.775], [0.777, 4.982, 6.341], [4.085, 3.858, 0.864], [1.177, 1.802, 1.758], [3.14, 6.634, 5.865], [3.474, 9.318, 0.15], [1.242, 5.446, 2.962], [3.505, 9.769, 6.702], [3.375, 3.964, 5.676], [3.958, 9.188, 3.173], [9.603, 3.47, 1.807], [1.453, 4.07, 10.436], [9.262, 3.492, 4.457], [2.725, 0.581, 4.221], [7.738, 8.278, 0.894], [1.723, 8.305, 8.973], [0.745, 10.241, 0.224], [9.247, 1.4, 10.259], [6.339, 5.183, 4.369], [3.93, 2.928, 3.367], [7.941, 5.759, 2.03], [5.786, 5.422, 10.513], [0.702, 9.874, 3.673], [8.81, 9.187, 5.112], [4.843, 7.367, 1.427], [6.665, 2.709, 10.017], [1.442, 3.134, 4.199], [1.995, 7.87, 2.029], [5.683, 8.34, 9.56], [1.898, 1.496, 6.396], [8.563, 4.169, 10.405], [2.425, 0.729, 9.021], [4.361, 1.515, 5.924], [7.14, 4.254, 7.958], [10.291, 2.836, 8.238], [3.278, 6.336, 9.885], [5.277, 8.06, 5.133], [5.848, 0.53, 3.579], [7.073, 8.372, 3.379], [4.16, 3.593, 8.802], [9.827, 7.81, 2.772], [3.917, 6.033, 3.569], [6.384, 10.129, 5.781]], "Y": [[7.878, 0.894, 4.956], [5.801, 9.614, 1.795], [1.046, 6.1, 9.527], [1.988, 8.129, 6.855], [9.388, 9.13, 7.34], [4.676, 1.861, 10.172], [2.24, 3.705, 1.933], [6.328, 9.871, 7.969], [9.146, 10.101, 0.557], [0.218, 2.907, 6.227], [5.661, 5.064, 2.218], [8.228, 2.322, 8.379], [0.705, 2.055, 9.991], [5.209, 3.537, 6.863], [2.243, 10.34, 2.108]]}}, "structure_relaxed_by_dft": {"cubic_cell_side_angstrom": 10.654, "positions_angstrom": {"Al": [[7.107, 4.727, 9.644], [9.255, 5.019, 1.1], [10.17, 6.189, 6.282], [7.037, 8.518, 5.184], [7.346, 7.845, 9.891], [10.286, 8.669, 4.308], [4.177, 4.812, 10.039], [8.122, 7.451, 2.382], [3.066, 2.332, 4.875], [1.153, 0.236, 5.164], [7.78, 4.278, 5.012], [3.594, 7.534, 2.663], [3.361, 0.807, 7.377], [4.889, 6.349, 5.239], [2.091, 9.78, 9.813], [0.591, 6.883, 2.18], [5.119, 1.885, 2.689], [7.237, 6.105, 7.321], [4.236, 7.748, 10.429]], "Hf": [[4.524, 10.141, 4.921], [7.935, 2.299, 0.964], [10.349, 2.23, 3.173], [2.117, 5.268, 4.834]], "O": [[0.347, 7.23, 5.098], [10.251, 1.178, 4.984], [8.534, 5.566, 6.089], [8.225, 0.426, 7.282], [10.464, 6.264, 0.698], [7.733, 6.383, 9.059], [0.614, 9.676, 6.328], [10.469, 7.073, 7.76], [4.997, 0.838, 8.308], [6.471, 2.948, 2.222], [8.898, 0.987, 2.482], [4.259, 0.899, 1.482], [8.288, 9.218, 9.258], [7.01, 0.418, 0.715], [7.173, 2.786, 5.834], [7.435, 7.902, 6.864], [5.563, 5.802, 6.784], [0.778, 4.989, 6.336], [4.085, 3.848, 0.867], [1.184, 1.793, 1.753], [3.134, 6.642, 5.852], [3.477, 9.327, 0.163], [1.228, 5.45, 2.956], [3.508, 9.775, 6.702], [3.367, 3.971, 5.686], [3.95, 9.183, 3.181], [9.638, 3.472, 1.799], [1.448, 4.076, 10.441], [9.266, 3.499, 4.439], [2.726, 0.586, 4.224], [7.726, 8.28, 0.896], [1.751, 8.303, 8.98], [0.74, 10.242, 0.208], [9.245, 1.4, 10.257], [6.332, 5.168, 4.386], [3.931, 2.93, 3.378], [7.947, 5.757, 2.035], [5.783, 5.406, 10.521], [0.704, 9.88, 3.678], [8.808, 9.199, 5.109], [4.838, 7.369, 1.426], [6.674, 2.718, 10.008], [1.443, 3.136, 4.194], [1.993, 7.871, 2.028], [5.676, 8.338, 9.557], [1.905, 1.505, 6.393], [8.559, 4.164, 10.425], [2.433, 0.724, 9.019], [4.367, 1.523, 5.929], [7.142, 4.258, 7.959], [10.293, 2.808, 8.233], [3.277, 6.327, 9.899], [5.27, 8.069, 5.141], [5.844, 0.534, 3.581], [7.066, 8.37, 3.383], [4.165, 3.584, 8.802], [9.822, 7.82, 2.768], [3.911, 6.031, 3.565], [6.389, 10.127, 5.776]], "Y": [[7.883, 0.884, 4.954], [5.782, 9.625, 1.782], [1.046, 6.099, 9.522], [1.996, 8.134, 6.863], [9.393, 9.13, 7.344], [4.688, 1.852, 10.176], [2.239, 3.702, 1.93], [6.33, 9.861, 7.959], [9.135, 10.104, 0.569], [0.212, 2.916, 6.223], [5.658, 5.063, 2.225], [8.22, 2.311, 8.365], [0.702, 2.049, 9.997], [5.215, 3.543, 6.858], [2.242, 10.343, 2.111]]}}, "run_times": ["melt and quench on the learned potential PET-MAD-S 1.6 (with VASP's single points, to correct its pressure), 6 runs (97 to 100 atoms): 6,516 to 7,230 s each on 4 vCPUs (AMD EPYC).", "r²SCAN+rVV10 relaxation in VASP, 6 runs (97 to 100 atoms): 260 to 553 s each on 16 vCPUs (AMD EPYC, Intel Xeon).", "r²SCAN response to a field in VASP, 4 runs (97 to 100 atoms): 1,407 to 1,651 s each on 16 vCPUs (AMD EPYC).", "r²SCAN+rVV10 force constants in VASP, 4 runs (97 to 100 atoms): 539 to 787 s each on 16 vCPUs (AMD EPYC, Intel Xeon).", "r²SCAN+rVV10 elastic constants in VASP, 6 runs (97 to 100 atoms): 714 to 1,302 s each on 16 vCPUs (AMD EPYC, Intel Xeon).", "HSE06 levels in VASP, 4 runs (97 to 100 atoms): 163 to 250 s each on 16 vCPUs (AMD EPYC, Intel Xeon).", "r²SCAN optical spectrum in VASP, 4 runs (97 to 100 atoms): 579 to 1,053 s each on 16 vCPUs (AMD EPYC, Intel Xeon)."]}